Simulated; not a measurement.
{"formula": "MgCdTe2", "space_group": "Pmc2_1", "property": "point defect", "of": {"defect": "Al on Mg's site"}, "method": {"name": "r²SCAN+rVV10 supercell at one k-point, searched from several starting structures in PBEsol, corrected for its size, and set against HSE06's band edges", "program": "VASP 6.6.1, with our DFT code for the band edges and the permittivity, and pydefect 0.10.1 for the correction", "known_error": "Twenty donors' levels were 0.15 eV from measured ones on average, but the seven deeper than 0.1 eV were 0.4 off and the worst 1.4; formation energies were 0.5 eV off for Schottky and Frenkel pairs, nearly all in halides, and a like calculation of neutral oxygen vacancies was 0.8 eV off."}, "notes": ["Charges from +1 to −1 were calculated, in a supercell of 48 atoms whose images lie 10.9 Å apart. There, at one mean-value k-point, away from Γ, VASP relaxed ten defect structures with PBEsol, and then, with r²SCAN+rVV10, the best at each charge that the defect held. A relaxation stops, often at its first step in the second functional, once it is predicted to gain under 4 meV more in the first or 8 meV in the second, and that gain is counted. One that runs out of steps may have up to 50 meV left. The size correction (after Kumagai and Oba) uses a static permittivity of 8.3 to 8.8 by axis.", "The remaining notes are on the crystal's structure and ground state.", "The gap in r²SCAN+rVV10 is typically 20 to 30% too narrow, by our tests.", "With spin–orbit coupling a gap in r²SCAN+rVV10 is usually too narrow, so it needn't be nearer the real one than the gap without."], "caution": "Some of these results are doubtful; see the notes after them.", "values": {"host_band_gap_eV": 2.42, "stable_charges": [1, -1], "further_charges_may_be_stable": true, "transition_levels": [{"charges": "+1/-1", "above_valence_band_eV": 2.33, "below_conduction_band_eV": 0.09}], "formation_energy_with_fermi_level_at_valence_band_top_eV": {"+1": -1.18, "-1": 3.47}, "formation_energy_with_fermi_level_in_mid_gap_eV": 0.03, "growth_for_these_energies": {"favours_the_defect": "most", "chemical_potentials_from_elements_at_0_K_eV": {"Al": 0.0, "Mg": -1.11}, "in_equilibrium_with": ["elemental Al", "solid CdTe from the Materials Project", "solid CdAl₂Te₄ from the Materials Project"]}}, "structure": {"cell": {"a": 4.588, "b": 7.908, "c": 7.498}, "sites": [["Mg", "2a", 0, 0.1665, 0], ["Cd", "2b", 0.5, 0.3332, 0.4986], ["Te", "2a", 0, 0.1639, 0.6283], ["Te", "2b", 0.5, 0.3293, 0.1211]], "relaxed_in": "r²SCAN+rVV10", "starting_structure": "a calculated one from the Alexandria database"}, "ground_state": {"method": "r²SCAN+rVV10", "program": "our DFT code", "energy_above_hull_meV_per_atom": 4, "magnetic_order": "none"}, "notes_on_the_results": {"notes": ["Aligned by the mean electrostatic potential, HSE06's valence-band top lies 0.25 eV below r²SCAN+rVV10's, and its conduction-band bottom 0.11 eV above r²SCAN+rVV10's, whose gap is 2.06 eV with the supercell's settings. These values leave out spin–orbit coupling, which narrows the ground state's gap by 0.25 eV. Unless it is said below, a deep level stays put while those edges move, so its depth changes by that edge's shift.", "The level (+1/−1) takes more than one electron at once, but there the charge 0 lies 0.06 eV higher by a hydrogen-like estimate, so near that a negative U isn't shown.", "At a charge of +1, it has 4 Te at 2.65 Å, where Mg had 4 Te at 2.78 Å. At a charge of −1, it has 3 Te at 2.79 to 2.89 Å, 1 Mg at 3.12 Å and 1 Cd at 3.23 Å, where Mg had 4 Te at 2.78 Å (of which 1 Te is now 4.61 Å away), and lies 2.1 Å off the site.", "These energies put the crystal 4 meV per atom above its competing phases of other formulas, which is within the functional's error, so it is taken as level with them, which narrows the chemical potentials' range or fixes them.", "With the Fermi level less than 1.18 eV above the valence-band top its energy is below zero, so it would form until it had pushed the Fermi level back.", "The level (+1/−1) lies so near the conduction-band bottom that the charge −1 may not be stable. At a charge of −1 it has moved so far that it is really an interstitial beside a vacancy. Only the nearest neighbours are listed, so longer bonds may be left out. HSE06 often makes so wide a gap too narrow, by a few tenths of an eV or, in the widest, by over 2 eV, so levels may lie further from one edge or both than is given, and one just inside the true gap may be missed. The edges' error also passes into the formation energies of charged states, and of those with a shallow or localised carrier.", "Another form of this crystal is 1 meV per atom lower, so this one may be unstable to a distortion that this supercell can't hold."]}, "run_times": {"this_property": ["Our DFT code, r²SCAN single point, 2 runs (8 atoms): 8 s (45 k-points) and 16 s (144 k-points) on 4 vCPUs (AMD EPYC).", "Our DFT code, r²SCAN single point with band energies, 3 runs (8 atoms): from 9 s (45 k-points, bands at 4 k-points) to 16 s (45 k-points, bands at 48 k-points) on 4 vCPUs (AMD EPYC), summing to 37 s.", "Our DFT code, HSE06 single point with band energies (8 atoms, 45 k-points, bands at 2 k-points): 67 s on 16 vCPUs (AMD EPYC).", "Our DFT code, r²SCAN DFPT Γ-point phonons, permittivity and Born charges with their ground state (8 atoms, 54 k-points, 128-point k-mesh for the density and further k-points of its own for the field's response): 78 s on 16 vCPUs (AMD EPYC).", "pydefect, finite-size charge corrections, 13 runs: 2 s each on 4 vCPUs (Intel Xeon), summing to 26 s.", "Its runs, timed or not, include those on the perfect crystal, and any on an element, but not those behind its hull of competing phases."]}}